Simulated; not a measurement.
{"formula": "Eu3P6O6N8", "space_group": "P-3", "property": "band gap", "method": {"name": "HSE06, without phonons or spin–orbit coupling", "program": "our DFT code", "known_error": "In our tests on three rock-salt chalcogenides of divalent europium, HSE06's gap was 1 to 1.5 eV narrower than the measured one, and we have no test on its other compounds."}, "notes": ["The least direct gap is taken within one spin.", "With divalent europium this gap depends on the code: VASP's is usually about 0.3 eV narrower than our DFT code's.", "HSE06 with spin–orbit coupling isn't set up here for magnets.", "The remaining notes are on the crystal's structure and ground state.", "r²SCAN can make the volume of a compound of divalent Eu 5% too small.", "r²SCAN puts europium's filled 4f states too high, so the real gap may be much wider than r²SCAN's.", "r²SCAN can choose the wrong magnetic order, or give one to a crystal that really has none."], "caution": "The crystal's structure or ground state is in some doubt; see the notes after the results.", "structure": {"cell": {"a": 7.306, "c": 6.002}, "sites": [["Eu", "1a", 0, 0, 0], ["Eu", "2d", "1/3", "2/3", 0.1183], ["P", "6g", 0.1762, 0.3982, 0.6107], ["O", "6g", 0.0739, 0.365, 0.8401], ["N", "2d", "1/3", "2/3", 0.5791], ["N", "6g", 0.028, 0.3302, 0.393]], "relaxed_in": "r²SCAN", "starting_structure": "a guess, made by putting other elements into another crystal's structure, and relaxing or resizing it with learned potentials"}, "values": {"band_gap_eV": 3.59, "gap_type": "indirect", "valence_top_at": "A", "conduction_bottom_at": "Γ", "least_direct_gap_eV": 3.62, "least_direct_gap_at": "Γ", "band_gap_with_spin_orbit_eV": null}, "ground_state": {"method": "r²SCAN", "program": "our DFT code", "energy_above_hull_meV_per_atom": 0, "band_gap_eV": 1.32, "magnetic_order": "ferromagnetic", "kind_of_order_is_decided_in_this_method": false}, "notes_on_the_results": {"notes": ["Both edges belong to the majority spin.", "The remaining notes are on the crystal's structure and ground state.", "The magnetic order is undecided, since the lowest states are too close to rank with confidence.", "The gap depends on the order: in r²SCAN and on the same k-points, another state, with opposed spins and no net moment, has a gap that is 0.12 eV wider."]}, "run_times": {"this_property": ["Our DFT code, HSE06 single point with band energies (23 atoms, 36 k-points, bands at 1 k-point, spin-polarised): 3.0 min on 16 vCPUs (Intel Xeon)."]}}